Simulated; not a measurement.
{"formula": "FeAl2B2", "space_group": "P4/mbm", "property": "shifts of the vibrations at Γ with pressure", "method": {"name": "harmonic modes at Γ, from force constants by displacements in r²SCAN, in cells with 2% less and more volume, with the shape and atoms relaxed, in the same magnetic order", "program": "The DFT code, with our own scripts for the modes and their slopes", "known_error": "In our only test on a metal, Sb, the slope was nearly twice the measured one, while in 14 insulators without moments, half of 62 measured slopes, all under 10 cm⁻¹ per GPa, were met within 0.4."}, "notes": ["A Grüneisen parameter is −d ln ν/d ln V, and a slope is that times the frequency over the bulk modulus, both at zero pressure and 0 K.", "In our tests on 20 non-magnetic metals in r²SCAN, 1.5 times the k-points along each axis changed the highest line's Grüneisen parameter by 3% or less in 18, and by 10 and 14% in the other two.", "In our tests, two codes' Grüneisen parameters differed by up to 0.15 for lines above 170 cm⁻¹, and mostly by up to 0.4 for those from 90 to 150, and none under 90 was compared.", "The k-points can move a metal's low modes far: in our tests a denser mesh raised one by half in one metal, and made a large imaginary one real in another.", "The remaining notes are on the crystal's structure and ground state.", "r²SCAN puts the magnetic metals Cr, Fe and Co too low in energy beside many of their compounds, so one that has been made can seem unstable, most of all where that element is among its competing phases.", "r²SCAN can give a metal moments that are too large, or that the real one lacks, and can choose the wrong order."], "caution": "Some of these results are doubtful; see the notes after them.", "values": {"highest_mode_slope_cm-1_per_GPa": 4.0, "highest_mode_gruneisen_parameter": 0.91, "least_gruneisen_parameter_of_modes_from_50_cm-1": 0.91, "modes": [{"frequency_cm-1": 221, "symmetry": "A1u", "allowed_in": "neither Raman nor infrared", "gruneisen_parameter": 1.49, "slope_cm-1_per_GPa": 1.7, "kinetic_energy_and_motion": "Fe 100%"}, {"frequency_cm-1": 237, "symmetry": "Eu", "allowed_in": "infrared", "gruneisen_parameter": 1.69, "slope_cm-1_per_GPa": 2.0, "kinetic_energy_and_motion": "Fe 66%, Al 28%"}, {"frequency_cm-1": 253, "symmetry": "B1g", "allowed_in": "Raman", "gruneisen_parameter": 2.03, "slope_cm-1_per_GPa": 2.6, "kinetic_energy_and_motion": "Al 97%"}, {"frequency_cm-1": 288, "symmetry": "Eg", "allowed_in": "Raman", "gruneisen_parameter": 2.18, "slope_cm-1_per_GPa": 3.2, "kinetic_energy_and_motion": "Al 98%"}, {"frequency_cm-1": 299, "symmetry": "A2u", "allowed_in": "infrared", "gruneisen_parameter": 1.72, "slope_cm-1_per_GPa": 2.6, "kinetic_energy_and_motion": "Fe 54%, Al 44%"}, {"frequency_cm-1": 304, "symmetry": "B1u", "allowed_in": "neither Raman nor infrared", "gruneisen_parameter": 2.09, "slope_cm-1_per_GPa": 3.3, "kinetic_energy_and_motion": "Al 99%"}, {"frequency_cm-1": 306, "symmetry": "Eu", "allowed_in": "infrared", "gruneisen_parameter": 1.8, "slope_cm-1_per_GPa": 2.8, "kinetic_energy_and_motion": "Fe 63%, Al 36%"}, {"frequency_cm-1": 310, "symmetry": "A1g", "allowed_in": "Raman", "gruneisen_parameter": 1.72, "slope_cm-1_per_GPa": 2.7, "kinetic_energy_and_motion": "Al 97%"}, {"frequency_cm-1": 343, "symmetry": "Eu", "allowed_in": "infrared", "gruneisen_parameter": 1.63, "slope_cm-1_per_GPa": 2.9, "kinetic_energy_and_motion": "Al 69%, Fe 24%"}, {"frequency_cm-1": 352, "symmetry": "A2g", "allowed_in": "neither Raman nor infrared", "gruneisen_parameter": 1.74, "slope_cm-1_per_GPa": 3.2, "kinetic_energy_and_motion": "Al 90%"}, {"frequency_cm-1": 404, "symmetry": "B2g", "allowed_in": "Raman", "gruneisen_parameter": 1.41, "slope_cm-1_per_GPa": 2.9, "kinetic_energy_and_motion": "Al 100%"}, {"frequency_cm-1": 484, "symmetry": "Eu", "allowed_in": "infrared", "gruneisen_parameter": 2.12, "slope_cm-1_per_GPa": 5.3, "kinetic_energy_and_motion": "B 84%; shifts B₂ groups"}, {"frequency_cm-1": 529, "symmetry": "B1u", "allowed_in": "neither Raman nor infrared", "gruneisen_parameter": 1.66, "slope_cm-1_per_GPa": 4.5, "kinetic_energy_and_motion": "B 99%; shifts B₂ groups"}, {"frequency_cm-1": 531, "symmetry": "B1g", "allowed_in": "Raman", "gruneisen_parameter": 2.03, "slope_cm-1_per_GPa": 5.5, "kinetic_energy_and_motion": "B 97%; turns B₂ groups"}, {"frequency_cm-1": 555, "symmetry": "Eu", "allowed_in": "infrared", "gruneisen_parameter": 1.48, "slope_cm-1_per_GPa": 4.2, "kinetic_energy_and_motion": "B 84%; shifts B₂ groups"}, {"frequency_cm-1": 588, "symmetry": "A2g", "allowed_in": "neither Raman nor infrared", "gruneisen_parameter": 1.97, "slope_cm-1_per_GPa": 6.0, "kinetic_energy_and_motion": "B 90%; turns B₂ groups"}, {"frequency_cm-1": 610, "symmetry": "A2u", "allowed_in": "infrared", "gruneisen_parameter": 1.61, "slope_cm-1_per_GPa": 5.1, "kinetic_energy_and_motion": "B 82%, Al 15%; shifts B₂ groups"}, {"frequency_cm-1": 612, "symmetry": "Eg", "allowed_in": "Raman", "gruneisen_parameter": 1.31, "slope_cm-1_per_GPa": 4.1, "kinetic_energy_and_motion": "B 98%; turns B₂ groups"}, {"frequency_cm-1": 817, "symmetry": "A1g", "allowed_in": "Raman", "gruneisen_parameter": 0.98, "slope_cm-1_per_GPa": 4.1, "kinetic_energy_and_motion": "B 97%; stretches B–B"}, {"frequency_cm-1": 848, "symmetry": "B2g", "allowed_in": "Raman", "gruneisen_parameter": 0.91, "slope_cm-1_per_GPa": 4.0, "kinetic_energy_and_motion": "B 100%; stretches B–B"}], "bulk_modulus_GPa": 194, "percent_change_of_axes_for_1_percent_of_volume": {"a": 0.29, "c": 0.41}}, "structure": {"cell": {"a": 5.497, "c": 3.153}, "sites": [["Fe", "2a", 0, 0, 0], ["Al", "4h", 0.1855, 0.6855, 0.5], ["B", "4g", 0.3906, 0.8906, 0]], "relaxed_in": "r²SCAN", "starting_structure": "a calculated one from the Alexandria database"}, "ground_state": {"method": "r²SCAN", "program": "dft", "energy_above_hull_meV_per_atom": 68, "magnetic_order": "antiferromagnetic", "kind_of_order_is_decided_in_this_method": false}, "notes_on_the_results": {"notes": ["If it's really a metal, free electrons largely hide the infrared lines.", "A separate calculation of its harmonic spectrum, by frozen waves, found no imaginary mode at its own wavevectors.", "The remaining notes are on the crystal's structure and ground state.", "The magnetic order is undecided, since the lowest states are too close to rank with confidence."]}, "run_times": {"this_property": ["r²SCAN relaxation in a fixed cell, 5 runs (10 atoms, 900 k-points, spin-polarised): from 10 s (1 step) to 24 s (4 steps) on 16 vCPUs (AMD EPYC), summing to 88 s.", "r²SCAN finite-difference Γ-point phonons with their ground state, 3 runs (10 atoms, 900 k-points, spin-polarised): 5.7 to 6.8 min each on 16 vCPUs (AMD EPYC), summing to 19 min.", "Together these used 5.4 vCPU-hours."]}}